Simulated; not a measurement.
{"formula": "Cr2Ga0.75Al0.25C", "space_group": "P6_3/mmc", "property": "random alloy", "of": {"alloy": "Cr2Ga1-xAlxC", "x": 0.25}, "method": {"name": "r²SCAN on a special quasirandom cell of 64 atoms, at 0 K and without the entropy of mixing", "program": "The DFT code, and icet 4.0 for the arrangement", "known_error": "We have no test on such alloys, and in our tests on eight alloys of two metals, the mixing energy missed the measured or fitted one by 17 meV per atom on average, and by 48 in Cu–Au."}, "notes": ["In our tests on small cells of metals, the k-points left errors of up to 4 meV per atom in the mixing energy. That couldn't be checked here, and the error may be larger.", "In our tests on metals, r²SCAN made strong magnets' moments 14% too large on average, and gave moments to many that have no magnetic order, which can also shift a mixing energy.", "The cell holds only 4 Al atoms, so it is a rough stand-in for a random alloy.", "The distances are means over each shared site's 12 nearest atoms.", "r²SCAN puts the magnetic metals Cr, Fe and Co too low in energy beside many of their compounds, so one that has been made can seem unstable, most of all where that element is among its competing phases. In our tests, the formation energies of CoSb, Co₂P, Zr₂Co, HfCo₂, FeGe, FeSi and Cr₃Si lay about 0.1 to 0.2 eV per atom above measured ones, but those of Pt's alloys with Cr or Fe (CrPt₃, FePt, FePt₃ and Fe₃Pt) lay about as far below."], "caution": "Some of these results are doubtful; see the notes after them.", "values": {"mixing_energy_meV_per_atom": 10.4, "interaction_parameter_eV_per_shared_site": 0.221, "formation_energy_eV_per_atom": -0.101, "net_spin_moment_μB_per_atom": 0.0, "mean_sizes_of_spin_moments_in_atomic_spheres_μB": {"Cr": 1.81, "Al": 0.09, "Ga": 0.09}, "density_g_per_cm3": 6.14, "volume_Å3_per_atom": 11.84, "volume_above_vegards_law_percent": 1.1, "mean_nearest_neighbour_distances_Å": {"Cr–Ga": 2.7, "Cr–Al": 2.7, "Ga–Ga": 2.96, "Ga–Al": 2.94, "Al–Al": 2.94}}, "structure": {"cell": {"a": 2.953, "c": 12.543}, "sites": [["Cr", "4f", "1/3", "2/3", 0.5832], [{"Ga": 0.75, "Al": 0.25}, "2c", "1/3", "2/3", 0.25], ["C", "2a", 0, 0, 0]], "relaxed_in": "r²SCAN", "starting_structure": "one between the relaxed Cr2GaC and Cr2AlC, both begun in the structure of Cr2GaC, which is a calculated one from the Materials Project"}, "ground_state": {"method": "r²SCAN", "program": "dft", "energy_above_hull_meV_per_atom": 10}, "notes_on_the_results": {"notes": ["Those differ slightly, which adds to the error of any difference between the runs, and can by itself fail a check.", "The cell's spins were started in the antiferromagnetic order that was found for Cr2GaC. No other start was tried, so a lower state may exist, and a real alloy's spins may be disordered. The mixing energy is taken from each end member's own lowest state, which for Cr2AlC is antiferromagnetic.", "The structure is the supercell's average, in Cr2GaC's symmetry, and the atoms lie up to 0.04 Å from its sites. A learned potential took the relaxation's first steps, and DFT finished it.", "The formation energy is relative to antiferromagnetic bcc Cr, fcc Al, α-Ga and graphite."]}, "run_times": {"this_property": ["r²SCAN single point, 17 runs (8 atoms): from 6 s (128 k-points, spin-polarised) to 20 s (1,156 k-points, spin-polarised) on 4 vCPUs (AMD EPYC), summing to 3.7 min.", "r²SCAN single point, 5 runs (16 atoms, spin-polarised, light settings): from 6 s (294 k-points) to 20 s (392 k-points) on 16 vCPUs (AMD EPYC), summing to 61 s.", "r²SCAN relaxation (8 atoms, 507 k-points, spin-polarised, 9 steps): 27 s on 4 vCPUs (Intel Xeon 6975P-C).", "r²SCAN relaxation, 6 runs (spin-polarised): from 11 s (8 atoms, 507 k-points, 5 steps) to 26 s (16 atoms, 216 k-points, 7 steps) on 16 vCPUs (AMD EPYC), summing to 92 s.", "r²SCAN relaxation, with its SCF unconverged, 2 runs (8 atoms, 507 k-points, spin-polarised): 39 to 58 s each on 16 vCPUs (AMD EPYC).", "r²SCAN relaxation, 2 runs (8 atoms, 507 k-points, spin-polarised): 70 s (5 steps) and 3.0 min (6 steps) on 16 vCPUs (AMD EPYC).", "r²SCAN single point with band energies (8 atoms, 1,156 k-points, bands at 216 k-points, spin-polarised): 17 s on 16 vCPUs (AMD EPYC).", "The learned potential PET-OMat, first guess at the structure, which DFT may not use (8 atoms): 8 s on 4 vCPUs (AMD EPYC).", "r²SCAN single point, 12 runs (8 atoms): from 6 s (588 k-points, light settings) to 25 s (588 k-points, spin-polarised, light settings) on 4 vCPUs, summing to 2.3 min.", "r²SCAN single point, 10 runs (spin-polarised): from 7 s (16 atoms, 294 k-points, light settings) to 6.4 min (64 atoms, 120 k-points) on 16 vCPUs (AMD EPYC), summing to 8.9 min.", "r²SCAN relaxation, 7 runs (spin-polarised): from 10 s (8 atoms, 507 k-points, 7 steps) to 7.8 min (64 atoms, 75 k-points, 5 steps) on 16 vCPUs, summing to 9.5 min.", "r²SCAN single point (8 atoms, 588 k-points, spin-polarised, light settings): 3.9 min on 4 vCPUs (AMD EPYC).", "r²SCAN single point with band energies (16 atoms, 504 k-points, bands at 222 k-points, spin-polarised): 17 s on 16 vCPUs (AMD EPYC).", "The learned potential PET-OMat, relaxations of the shaken end members, with the choice of their supercell (64 atoms): 26 s on 4 vCPUs (AMD EPYC).", "icet and the learned potential PET-OMat, search for a special quasirandom structure, and its relaxation to start DFT from (64 atoms): 22 s on 4 vCPUs (AMD EPYC).", "Together these used 8.0 vCPU-hours.", "Its runs, timed or not, include those on its pure end members."]}}